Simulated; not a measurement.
{"material": "ErGa₂ on β-Ga₂O₃(-201)", "family": "contacts to zinc oxide and gallium oxide", "design": {"semiconductor": "beta-Ga2O3", "face": "(-201)", "contact": "ErGa2"}, "name": "ErGa₂ on β-Ga₂O₃(-201)", "semiconductor": "beta-Ga2O3", "semiconductor_face": "(-201)", "contact": "ErGa2", "contact_structure": "relaxed from COD 1525485", "contact_space_group": "P6/mmm", "spin": "none, so any magnetic order is left out", "terminating_element": null, "segregated_element": null, "method": "Periodic cells of alternating semiconductor and contact, each with two interfaces and its own orientation of the contact, which takes the strain. The learned potential PET-MAD chose each cell's endings and arrangement. The DFT code then relaxed all but the semiconductor's middle in r²SCAN (PAW, 480 eV). That build's own runs of the bulk crystals set its energies and levels against tables of the crystals' lattices, energies of formation and HSE06 band edges. A barrier joins r²SCAN's Fermi level to the bulk's HSE06 band edges through the electrostatic potential in that middle. It and the interface energy are means of the cell's two interfaces. The interface energy is against the bulk semiconductor and the strained contact, whose strain energy is the learned potential's, at the chemical potentials given, which are in the middle of any range that is left free, and against the pure element for any added atoms. That with no reservoir has each cell at the potentials that favour it least, of those that the two crystals allow. A relaxation has settled once its forces are under 0.12 eV/Å and the next step promises under 0.03 eV, or once they are under 0.35 eV/Å and two steps have gained under 0.03 eV.", "check_against_measurements": {"summary": "This method failed its comparison with measurements on such contacts. Against published electron barriers of 28 contacts on ZnO and β-Ga₂O₃, it was 0.57 eV off (root mean square), and 0.28 eV too low on average. The difference between two contacts was 0.75 eV off, which is worse than the 0.25 eV of predicting none, as it makes barriers vary with the metal far more than measured ones do. Compounds and interface energies are unchecked. That comparison came before the search was made to favour stoichiometric faces, and a rerun of most of its cases was still worse than predicting none. The calculated gaps of ZnO and β-Ga₂O₃ are only 2.50 and 4.19 eV, against a measured 3.35 (as quoted in Allen's thesis, University of Canterbury, 2008) and 4.88 (as quoted by Mock et al., Physical Review B 96, 245205, 2017), so hole barriers are probably too low. So these values are this method's, and aren't known to be a real contact's.", "properties": {}}, "notes": ["the 4f electrons of Er are held in the core, as for a trivalent atom", "every interface is clean and at 0 K; the search lets the outer 3 to 4 Å of each crystal mix, which for a reactive metal can take up most or all of the contact, as that may be only 11 Å thick", "the search is short and can miss the lowest arrangement, and the barriers have no image lowering or band bending", "the k-mesh is shifted to leave out the zone's centre, so states at a band's very edge aren't sampled; a negative barrier means that the Fermi level lies in the band, and its size is rough", "the learned potential was given Y in place of Er", "in choosing the cells, any more or less O than a stoichiometric face has was priced at whichever end of the semiconductor's range of chemical potentials favours it least"], "caution": "Some of these results are doubtful; see the notes after them.", "electron_barrier_eV": -0.4, "hole_barrier_eV": 4.59, "hse06_band_gap_eV": 4.19, "interface_energy_J_per_m2": -1.17, "interface_energy_with_no_reservoir_J_per_m2": -0.16, "values_are": "means over the cells", "cells_without_a_result": 0, "barrier_standard_error_eV": null, "barrier_standard_error_is": null, "chemical_potentials_against_the_elements_eV": {"Ga": -0.54, "O": -3.12, "Er": -1.08}, "cells": [{"contact_face": "(10-12)", "contact_strains_percent": [5.1, -6.8], "area_angstrom2": 67.2, "formula": "Er18Ga87O99", "electron_barrier_eV": -0.25, "hole_barrier_eV": 4.44, "interface_energy_J_per_m2": -1.45, "rough_electron_barriers_at_the_semiconductors_upper_and_lower_faces_from_the_field_in_its_middle_eV": null, "k_mesh": [4, 4, 1], "largest_force_eV_per_angstrom": 0.074, "relaxation_settled": true, "thickest_mixed_layer_angstrom": 2.3, "contact_atoms": 46, "contact_atoms_over_3.6_angstrom_from_the_semiconductors": 27, "structure_from_the_learned_potential": {"lattice_angstrom": [[4.557, 7.369, 0.0], [-4.557, 7.369, 0.0], [-0.31, 3.896, 39.569]], "species": ["Ga", "Ga", "Ga", "Ga", "Ga", "Ga", "Ga", "Ga", "Er", "Er", "Er", "Er", "O", "O", "O", "O", "O", "O", "O", "O", "Er", "O", "Ga", "Ga", "Ga", "Ga", "Ga", "Ga", "O", "O", "O", "O", "O", "O", "O", "O", "O", "Ga", "Ga", "Ga", "Ga", "Ga", "Ga", "O", "O", "O", "O", "O", "O", "O", "O", "O", "Ga", "Ga", "Ga", "Ga", "Ga", "Ga", "O", "O", "O", "O", "O", "O", "O", "O", "O", "Ga", "Ga", "Ga", "Ga", "Ga", "Ga", "O", "O", "O", "O", "O", "O", "O", "O", "O", "Ga", "Ga", "Ga", "Ga", "Ga", "Ga", "O", "O", "O", "O", "O", "O", "O", "O", "O", "Ga", "Ga", "Ga", "Ga", "Ga", "Ga", "O", "O", "O", "O", "O", "O", "O", "O", "O", "Ga", "Ga", "Ga", "Ga", "Ga", "Ga", "O", "O", "O", "O", "O", "O", "O", "O", "O", "Ga", "Ga", "Ga", "Ga", "Ga", "Ga", "O", "O", "O", "O", "O", "O", "O", "O", "O", "Ga", "Ga", "Ga", "Ga", "Ga", "Ga", "O", "O", "O", "O", "O", "O", "O", "O", "O", "Ga", "Ga", "Ga", "Ga", "Er", "Ga", "O", "O", "O", "O", "O", "O", "O", "Er", "O", "Er", "Er", "O", "Er", "Ga", "Ga", "Ga", "Ga", "Ga", "Ga", "Ga", "Ga", "Er", "Er", "Ga", "Ga", "Ga", "Ga", "Er", "Er", "Ga", "Ga", "Ga", "Ga", "Er", "Er", "Ga", "Ga", "Ga", "Ga", "Er", "Er"], "cartesian_positions_angstrom": [[0.942, 12.361, -15.474], [-1.294, 8.751, -15.532], [-3.561, 7.512, -15.466], [-1.385, 11.261, -15.104], [3.188, 8.719, -14.955], [0.83, 5.053, -14.907], [0.93, 7.53, -14.937], [-1.443, 3.81, -14.711], [0.385, 9.907, -12.995], [1.377, 2.453, -12.949], [-1.465, 6.42, -12.96], [-0.219, 13.675, -12.866], [-3.103, 7.561, -12.057], [-0.032, 7.759, -12.043], [3.024, 7.395, -11.732], [0.13, 11.947, -11.573], [1.556, 4.322, -11.529], [-1.403, 9.727, -11.485], [-1.312, 4.895, -11.345], [0.004, 2.24, -11.275], [1.297, 6.377, -11.205], [1.582, 9.749, -11.201], [1.673, 11.518, -10.462], [3.06, 8.756, -10.377], [-1.482, 11.268, -10.329], [0.011, 3.862, -10.262], [-3.132, 8.507, -10.279], [-0.07, 8.821, -10.259], [-1.536, 7.896, -9.462], [1.465, 7.892, -9.434], [2.955, 5.552, -9.279], [-0.068, 0.566, -9.302], [1.556, 2.952, -9.286], [0.121, 5.562, -9.203], [-1.485, 3.086, -9.252], [-0.074, 10.442, -9.241], [-3.045, 5.527, -9.173], [-1.489, 6.3, -8.528], [-0.036, 13.654, -8.511], [1.556, 6.392, -8.321], [1.526, 2.883, -7.403], [-1.512, 2.907, -7.379], [-0.014, 10.288, -7.364], [0.018, 3.811, -6.905], [-1.538, 11.196, -6.89], [1.519, 11.168, -6.887], [-1.493, 6.194, -6.689], [-0.025, 13.555, -6.672], [0.01, 8.583, -6.698], [3.017, 8.581, -6.689], [-3.035, 8.575, -6.685], [1.529, 6.205, -6.557], [-1.518, 7.938, -5.619], [-0.002, 0.572, -5.623], [1.516, 7.96, -5.569], [3.044, 5.225, -5.53], [-0.007, 5.22, -5.55], [-3.04, 5.239, -5.588], [3.05, 6.987, -4.593], [-0.012, 6.983, -4.599], [-3.037, 6.972, -4.615], [-1.528, 4.568, -4.602], [0.01, 11.939, -4.59], [1.515, 4.58, -4.564], [-1.518, 9.456, -4.426], [-0.002, 2.086, -4.426], [1.518, 9.455, -4.401], [-1.519, 2.919, -3.778], [0.0, 10.288, -3.778], [1.519, 2.919, -3.778], [3.038, 6.838, -2.711], [0.0, 6.838, -2.711], [-3.038, 6.838, -2.711], [-1.519, 7.698, -2.136], [0.0, 0.329, -2.136], [1.519, 7.698, -2.136], [3.038, 5.181, -1.928], [0.0, 5.181, -1.928], [-3.038, 5.181, -1.928], [-1.519, 2.778, -1.917], [0.0, 10.147, -1.917], [1.519, 2.778, -1.917], [-1.519, 4.521, -0.912], [0.0, 11.89, -0.912], [1.519, 4.521, -0.912], [-1.519, 9.18, -0.887], [0.0, 1.811, -0.887], [1.519, 9.18, -0.887], [-1.519, 10.923, 0.118], [0.0, 3.554, 0.118], [1.519, 10.923, 0.118], [3.038, 8.52, 0.129], [0.0, 8.52, 0.129], [-3.038, 8.52, 0.129], [-1.519, 6.003, 0.337], [0.0, 13.372, 0.337], [1.519, 6.003, 0.337], [3.038, 6.863, 0.912], [0.0, 6.863, 0.912], [-3.038, 6.863, 0.912], [-1.519, 10.782, 1.979], [0.0, 3.413, 1.979], [1.519, 10.782, 1.979], [-1.519, 4.273, 2.554], [0.0, 11.642, 2.554], [1.519, 4.273, 2.554], [-1.519, 9.124, 2.762], [0.0, 1.755, 2.762], [1.519, 9.124, 2.762], [3.038, 6.722, 2.774], [0.0, 6.722, 2.774], [-3.038, 6.722, 2.774], [3.038, 8.465, 3.778], [0.0, 8.465, 3.778], [-3.038, 8.465, 3.778], [-1.519, 5.754, 3.804], [0.0, 13.123, 3.804], [1.519, 5.754, 3.804], [-1.522, 7.486, 4.85], [0.002, 0.124, 4.828], [1.524, 7.499, 4.818], [3.034, 5.11, 4.847], [0.0, 5.122, 4.857], [-3.033, 5.118, 4.835], [-1.509, 2.565, 5.048], [0.0, 9.926, 5.032], [1.502, 2.556, 5.05], [-1.526, 10.793, 5.544], [-0.001, 3.454, 5.595], [1.519, 10.816, 5.552], [1.524, 7.365, 6.657], [-4.534, 7.344, 6.682], [-1.52, 7.321, 6.708], [3.055, 8.199, 7.286], [-0.0, 8.193, 7.288], [-3.032, 8.198, 7.328], [1.525, 10.671, 7.395], [-1.537, 10.654, 7.41], [0.065, 13.062, 7.472], [0.001, 3.336, 7.476], [1.502, 5.766, 7.558], [-1.476, 5.758, 7.692], [-0.013, 9.78, 8.336], [3.07, 9.762, 8.366], [3.064, 5.03, 8.41], [-3.061, 9.72, 8.498], [-3.036, 5.031, 8.589], [0.057, 5.019, 8.645], [1.46, 9.075, 9.432], [-0.029, 11.4, 9.481], [1.598, 4.044, 9.53], [-1.72, 3.927, 9.571], [-1.523, 9.041, 9.572], [-0.005, 1.768, 9.618], [3.128, 6.458, 9.71], [0.047, 6.413, 10.06], [-2.988, 6.342, 10.097], [1.629, 7.353, 10.178], [-1.499, 7.383, 10.452], [-0.075, 13.898, 10.956], [1.958, 10.228, 10.974], [-1.401, 10.765, 11.226], [0.168, 2.205, 11.404], [2.169, 8.26, 11.679], [-4.165, 7.871, 12.13], [-1.175, 3.235, 12.112], [-1.061, 8.164, 12.148], [-0.765, 12.682, 12.16], [0.624, 10.413, 12.299], [1.453, 2.948, 12.57], [0.857, 8.326, 13.286], [-2.233, 5.809, 13.406], [-0.383, 4.593, 13.57], [-2.672, 8.038, 13.613], [1.001, 6.222, 13.738], [0.526, 12.111, 13.724], [1.89, 5.908, 15.445], [-2.464, 10.772, 15.648], [4.212, 6.955, 15.735], [-0.203, 2.088, 15.833], [2.067, 10.756, 16.182], [-0.249, 9.615, 16.114], [-0.35, 7.146, 16.444], [-2.602, 5.908, 16.52], [-0.033, 4.514, 17.574], [2.191, 8.163, 17.605], [0.413, 14.049, 18.374], [-1.707, 10.293, 18.214], [0.634, 1.737, 18.371], [2.913, 5.342, 18.462], [-1.447, 7.618, 19.355], [0.95, 11.328, 19.21], [-0.998, 2.496, 20.021], [1.235, 6.205, 19.977], [-0.931, 4.922, 20.378], [1.356, 8.63, 20.409], [1.715, 3.503, 21.155], [3.979, 7.206, 21.283], [-2.529, 5.735, 22.05], [-0.264, 9.431, 22.085], [-2.428, 8.176, 22.19], [-0.144, 11.857, 22.051], [0.387, 6.628, 22.765], [2.687, 10.281, 22.777]]}, "structure_relaxed_in_r2scan": {"lattice_angstrom": [[4.557, 7.369, 0.0], [-4.557, 7.369, 0.0], [-0.402, 3.911, 39.358]], "species": ["Ga", "Ga", "Ga", "Ga", "Ga", "Ga", "Ga", "Ga", "Er", "Er", "Er", "Er", "O", "O", "O", "O", "O", "O", "O", "O", "Er", "O", "Ga", "Ga", "Ga", "Ga", "Ga", "Ga", "O", "O", "O", "O", "O", "O", "O", "O", "O", "Ga", "Ga", "Ga", "Ga", "Ga", "Ga", "O", "O", "O", "O", "O", "O", "O", "O", "O", "Ga", "Ga", "Ga", "Ga", "Ga", "Ga", "O", "O", "O", "O", "O", "O", "O", "O", "O", "Ga", "Ga", "Ga", "Ga", "Ga", "Ga", "O", "O", "O", "O", "O", "O", "O", "O", "O", "Ga", "Ga", "Ga", "Ga", "Ga", "Ga", "O", "O", "O", "O", "O", "O", "O", "O", "O", "Ga", "Ga", "Ga", "Ga", "Ga", "Ga", "O", "O", "O", "O", "O", "O", "O", "O", "O", "Ga", "Ga", "Ga", "Ga", "Ga", "Ga", "O", "O", "O", "O", "O", "O", "O", "O", "O", "Ga", "Ga", "Ga", "Ga", "Ga", "Ga", "O", "O", "O", "O", "O", "O", "O", "O", "O", "Ga", "Ga", "Ga", "Ga", "Ga", "Ga", "O", "O", "O", "O", "O", "O", "O", "O", "O", "Ga", "Ga", "Ga", "Ga", "Er", "Ga", "O", "O", "O", "O", "O", "O", "O", "Er", "O", "Er", "Er", "O", "Er", "Ga", "Ga", "Ga", "Ga", "Ga", "Ga", "Ga", "Ga", "Er", "Er", "Ga", "Ga", "Ga", "Ga", "Er", "Er", "Ga", "Ga", "Ga", "Ga", "Er", "Er", "Ga", "Ga", "Ga", "Ga", "Er", "Er"], "cartesian_positions_angstrom": [[0.995, 12.366, -15.38], [-1.297, 8.766, -15.452], [-3.551, 7.553, -15.377], [-1.344, 11.311, -15.065], [3.238, 8.734, -14.864], [0.925, 5.084, -14.715], [0.958, 7.586, -14.93], [-1.372, 3.847, -14.686], [0.356, 9.888, -12.981], [1.38, 2.48, -12.943], [-1.472, 6.441, -12.975], [-0.206, 13.674, -12.861], [-3.106, 7.53, -12.018], [-0.05, 7.758, -12.013], [3.027, 7.353, -11.708], [0.092, 11.956, -11.549], [1.54, 4.321, -11.481], [-1.422, 9.724, -11.495], [-1.328, 4.916, -11.362], [0.002, 2.237, -11.292], [1.291, 6.372, -11.246], [1.579, 9.762, -11.226], [1.672, 11.533, -10.508], [3.05, 8.749, -10.412], [-1.474, 11.274, -10.353], [0.002, 3.866, -10.293], [-3.141, 8.501, -10.294], [-0.092, 8.796, -10.274], [-1.555, 7.906, -9.427], [1.456, 7.875, -9.464], [2.958, 5.535, -9.268], [-0.077, 0.571, -9.294], [1.543, 2.944, -9.286], [0.116, 5.559, -9.222], [-1.485, 3.082, -9.267], [-0.095, 10.413, -9.245], [-3.048, 5.499, -9.16], [-1.491, 6.29, -8.545], [-0.038, 13.652, -8.527], [1.552, 6.378, -8.348], [1.522, 2.888, -7.428], [-1.516, 2.912, -7.41], [-0.019, 10.291, -7.389], [0.012, 3.802, -6.888], [-1.54, 11.184, -6.868], [1.516, 11.15, -6.865], [-1.497, 6.195, -6.681], [-0.021, 13.559, -6.663], [0.007, 8.602, -6.663], [3.018, 8.603, -6.66], [-3.036, 8.6, -6.65], [1.526, 6.211, -6.563], [-1.52, 7.942, -5.629], [-0.002, 0.577, -5.634], [1.515, 7.967, -5.582], [3.044, 5.231, -5.544], [-0.009, 5.225, -5.561], [-3.04, 5.242, -5.599], [3.049, 6.988, -4.582], [-0.012, 6.984, -4.587], [-3.036, 6.973, -4.601], [-1.528, 4.571, -4.588], [0.009, 11.942, -4.577], [1.514, 4.582, -4.556], [-1.518, 9.442, -4.391], [-0.002, 2.072, -4.392], [1.518, 9.44, -4.368], [-1.519, 2.919, -3.778], [0.0, 10.288, -3.778], [1.519, 2.919, -3.778], [3.038, 6.838, -2.711], [0.0, 6.838, -2.711], [-3.038, 6.838, -2.711], [-1.519, 7.698, -2.136], [0.0, 0.329, -2.136], [1.519, 7.698, -2.136], [3.038, 5.181, -1.928], [0.0, 5.181, -1.928], [-3.038, 5.181, -1.928], [-1.519, 2.778, -1.917], [0.0, 10.147, -1.917], [1.519, 2.778, -1.917], [-1.519, 4.521, -0.912], [0.0, 11.89, -0.912], [1.519, 4.521, -0.912], [-1.519, 9.18, -0.887], [0.0, 1.811, -0.887], [1.519, 9.18, -0.887], [-1.519, 10.923, 0.118], [0.0, 3.554, 0.118], [1.519, 10.923, 0.118], [3.038, 8.52, 0.129], [0.0, 8.52, 0.129], [-3.038, 8.52, 0.129], [-1.519, 6.003, 0.337], [0.0, 13.372, 0.337], [1.519, 6.003, 0.337], [3.038, 6.863, 0.912], [0.0, 6.863, 0.912], [-3.038, 6.863, 0.912], [-1.519, 10.782, 1.979], [0.0, 3.413, 1.979], [1.519, 10.782, 1.979], [-1.519, 4.273, 2.554], [0.0, 11.642, 2.554], [1.519, 4.273, 2.554], [-1.519, 9.124, 2.762], [0.0, 1.755, 2.762], [1.519, 9.124, 2.762], [3.038, 6.722, 2.774], [0.0, 6.722, 2.774], [-3.038, 6.722, 2.774], [3.038, 8.465, 3.778], [0.0, 8.465, 3.778], [-3.038, 8.465, 3.778], [-1.519, 5.754, 3.804], [0.0, 13.123, 3.804], [1.519, 5.754, 3.804], [-1.52, 7.486, 4.845], [0.005, 0.124, 4.825], [1.528, 7.498, 4.813], [3.036, 5.091, 4.816], [0.001, 5.103, 4.829], [-3.032, 5.101, 4.809], [-1.506, 2.579, 5.021], [0.004, 9.94, 5.003], [1.503, 2.569, 5.027], [-1.523, 10.787, 5.563], [0.001, 3.449, 5.617], [1.522, 10.81, 5.569], [1.541, 7.363, 6.673], [-4.525, 7.343, 6.703], [-1.51, 7.32, 6.727], [3.068, 8.217, 7.269], [0.014, 8.201, 7.267], [-3.022, 8.209, 7.318], [1.537, 10.658, 7.399], [-1.517, 10.635, 7.408], [0.074, 13.056, 7.46], [0.008, 3.325, 7.484], [1.524, 5.743, 7.519], [-1.462, 5.738, 7.668], [0.007, 9.765, 8.366], [3.086, 9.75, 8.416], [3.075, 5.024, 8.438], [-3.04, 9.716, 8.534], [-3.023, 5.022, 8.601], [0.085, 5.018, 8.65], [1.485, 9.077, 9.456], [-0.028, 11.405, 9.456], [1.637, 4.051, 9.517], [-1.708, 3.93, 9.579], [-1.495, 9.022, 9.571], [0.017, 1.789, 9.637], [3.147, 6.484, 9.697], [0.077, 6.432, 10.004], [-2.977, 6.353, 10.064], [1.657, 7.359, 10.239], [-1.475, 7.357, 10.485], [-0.062, 13.861, 10.967], [2.035, 10.219, 11.06], [-1.327, 10.705, 11.232], [0.208, 2.168, 11.462], [2.206, 8.289, 11.717], [-4.163, 7.818, 12.135], [-1.064, 3.305, 12.128], [-0.984, 8.087, 12.153], [-0.786, 12.614, 12.1], [0.644, 10.394, 12.301], [1.622, 2.747, 12.492], [0.87, 8.288, 13.333], [-2.368, 5.814, 13.297], [-0.569, 4.724, 13.667], [-2.645, 8.037, 13.595], [0.966, 6.175, 13.573], [0.45, 12.096, 13.724], [1.866, 5.9, 15.333], [-2.531, 10.765, 15.611], [4.179, 6.96, 15.68], [-0.228, 2.102, 15.761], [2.053, 10.725, 16.058], [-0.278, 9.626, 16.02], [-0.399, 7.142, 16.298], [-2.606, 5.89, 16.391], [-0.06, 4.538, 17.521], [2.129, 8.15, 17.526], [0.422, 14.095, 18.231], [-1.695, 10.33, 18.112], [0.657, 1.79, 18.32], [2.991, 5.351, 18.661], [-1.438, 7.632, 19.242], [0.995, 11.354, 19.078], [-1.021, 2.506, 19.941], [1.156, 6.25, 19.898], [-0.989, 4.938, 20.26], [1.304, 8.681, 20.317], [1.618, 3.526, 21.047], [3.894, 7.252, 21.175], [-2.622, 5.75, 21.898], [-0.339, 9.468, 22.007], [-2.515, 8.213, 22.014], [-0.272, 11.914, 21.847], [0.357, 6.695, 22.641], [2.644, 10.329, 22.624]]}}, {"contact_face": "(10-10)", "contact_strains_percent": [5.2, -5.2], "area_angstrom2": 67.2, "formula": "Er22Ga82O81", "electron_barrier_eV": -0.46, "hole_barrier_eV": 4.64, "interface_energy_J_per_m2": -0.92, "rough_electron_barriers_at_the_semiconductors_upper_and_lower_faces_from_the_field_in_its_middle_eV": null, "depth_of_the_deepest_atom_whose_bonding_differs_from_the_bulks_angstrom": 4.8, "k_mesh": [4, 4, 1], "largest_force_eV_per_angstrom": 0.077, "relaxation_settled": true, "thickest_mixed_layer_angstrom": 3.7, "contact_atoms": 54, "contact_atoms_over_3.6_angstrom_from_the_semiconductors": 27, "structure_from_the_learned_potential": {"lattice_angstrom": [[4.557, 7.369, 0.0], [-4.557, 7.369, 0.0], [-3.529, 1.097, 38.396]], "species": ["Ga", "Ga", "Ga", "Ga", "Ga", "Ga", "Ga", "Ga", "Ga", "Er", "Er", "O", "Er", "Er", "O", "O", "O", "O", "O", "O", "O", "O", "Er", "Ga", "Ga", "Ga", "Ga", "Ga", "Ga", "O", "O", "O", "O", "O", "O", "O", "O", "O", "Ga", "Ga", "Ga", "Ga", "Ga", "Ga", "O", "O", "O", "O", "O", "O", "O", "O", "O", "Ga", "Ga", "Ga", "Ga", "Ga", "Ga", "O", "O", "O", "O", "O", "O", "O", "O", "O", "Ga", "Ga", "Ga", "Ga", "Ga", "Ga", "O", "O", "O", "O", "O", "O", "O", "O", "O", "Ga", "Ga", "Ga", "Ga", "Ga", "Ga", "O", "O", "O", "O", "O", "O", "O", "O", "O", "Ga", "Ga", "Ga", "Ga", "Ga", "Ga", "O", "O", "O", "O", "O", "O", "O", "O", "O", "Ga", "Ga", "Ga", "Ga", "Ga", "Ga", "O", "O", "O", "O", "O", "O", "O", "O", "O", "Ga", "Ga", "Ga", "Ga", "Ga", "Ga", "Er", "O", "O", "O", "O", "O", "O", "O", "O", "O", "Er", "Er", "Er", "Er", "Ga", "Ga", "Ga", "Ga", "Ga", "Ga", "Ga", "Ga", "Ga", "Er", "Er", "Er", "Er", "Ga", "Ga", "Ga", "Ga", "Ga", "Ga", "Ga", "Ga", "Er", "Er", "Er", "Er", "Ga", "Ga", "Ga", "Ga", "Ga", "Ga", "Ga", "Ga", "Er", "Er", "Er", "Er"], "cartesian_positions_angstrom": [[1.939, 11.46, -14.242], [2.852, 6.226, -13.902], [0.928, 2.329, -13.856], [-0.975, 8.098, -13.822], [-1.378, 5.652, -12.815], [3.333, 8.573, -12.828], [1.482, 4.569, -12.675], [0.835, 9.738, -12.693], [0.228, 12.4, -12.556], [-3.117, 7.493, -11.317], [0.447, 7.238, -11.134], [-0.443, 1.203, -11.01], [-0.384, 3.593, -10.553], [-1.299, 10.587, -10.493], [-1.345, 8.128, -10.013], [-0.279, 5.601, -9.329], [3.043, 5.546, -9.215], [1.398, 3.002, -9.317], [-3.386, 6.563, -9.217], [1.468, 7.642, -9.275], [0.227, 10.844, -9.023], [-1.488, 2.718, -8.989], [3.523, 7.953, -8.949], [-1.605, 6.802, -8.585], [1.366, 5.946, -8.481], [0.143, 12.61, -8.396], [1.514, 2.901, -7.476], [0.04, 10.147, -7.333], [-1.519, 3.08, -7.228], [-1.504, 11.088, -6.865], [0.07, 3.881, -6.864], [-1.562, 6.286, -6.754], [-0.061, 13.486, -6.696], [1.464, 11.265, -6.83], [-3.08, 8.575, -6.769], [0.012, 8.485, -6.712], [1.53, 6.146, -6.634], [3.059, 8.627, -6.693], [-1.538, 7.93, -5.629], [0.002, 0.563, -5.605], [1.531, 7.896, -5.602], [3.048, 5.203, -5.569], [0.038, 5.261, -5.539], [-3.064, 5.292, -5.53], [3.048, 6.999, -4.616], [-0.01, 6.985, -4.603], [-3.053, 7.011, -4.612], [-1.516, 4.572, -4.639], [-0.002, 11.964, -4.535], [1.541, 4.592, -4.538], [-1.52, 9.443, -4.444], [-0.001, 2.096, -4.443], [1.519, 9.462, -4.467], [-1.519, 2.919, -3.778], [0.0, 10.288, -3.778], [1.519, 2.919, -3.778], [3.038, 6.838, -2.711], [0.0, 6.838, -2.711], [-3.038, 6.838, -2.711], [-1.519, 7.698, -2.136], [0.0, 0.329, -2.136], [1.519, 7.698, -2.136], [3.038, 5.181, -1.928], [0.0, 5.181, -1.928], [-3.038, 5.181, -1.928], [-1.519, 2.778, -1.917], [0.0, 10.147, -1.917], [1.519, 2.778, -1.917], [-1.519, 4.521, -0.912], [0.0, 11.89, -0.912], [1.519, 4.521, -0.912], [-1.519, 9.18, -0.887], [0.0, 1.811, -0.887], [1.519, 9.18, -0.887], [-1.519, 10.923, 0.118], [0.0, 3.554, 0.118], [1.519, 10.923, 0.118], [3.038, 8.52, 0.129], [0.0, 8.52, 0.129], [-3.038, 8.52, 0.129], [-1.519, 6.003, 0.337], [0.0, 13.372, 0.337], [1.519, 6.003, 0.337], [3.038, 6.863, 0.912], [0.0, 6.863, 0.912], [-3.038, 6.863, 0.912], [-1.519, 10.782, 1.979], [0.0, 3.413, 1.979], [1.519, 10.782, 1.979], [-1.519, 4.273, 2.554], [0.0, 11.642, 2.554], [1.519, 4.273, 2.554], [-1.519, 9.124, 2.762], [0.0, 1.755, 2.762], [1.519, 9.124, 2.762], [3.038, 6.722, 2.774], [0.0, 6.722, 2.774], [-3.038, 6.722, 2.774], [3.038, 8.465, 3.778], [0.0, 8.465, 3.778], [-3.038, 8.465, 3.778], [-1.519, 5.754, 3.804], [0.0, 13.123, 3.804], [1.519, 5.754, 3.804], [-1.532, 7.513, 4.876], [0.002, 0.136, 4.784], [1.536, 7.512, 4.87], [3.048, 5.123, 4.883], [0.0, 5.098, 4.844], [-3.048, 5.128, 4.883], [-1.544, 2.519, 5.074], [0.0, 9.935, 5.069], [1.541, 2.517, 5.079], [-1.515, 10.811, 5.623], [-0.002, 3.399, 5.501], [1.514, 10.816, 5.618], [0.014, 14.666, 6.552], [1.546, 7.474, 6.726], [-1.526, 7.477, 6.735], [0.013, 8.285, 7.355], [-0.007, 3.287, 7.357], [3.155, 8.16, 7.442], [-3.137, 8.15, 7.458], [1.572, 10.704, 7.481], [-1.558, 10.675, 7.49], [1.559, 5.853, 7.57], [-1.532, 5.851, 7.573], [-0.007, 13.189, 7.704], [0.014, 4.994, 8.2], [3.018, 9.863, 8.509], [-2.978, 9.811, 8.56], [2.981, 4.918, 8.611], [-2.974, 4.96, 8.61], [0.011, 9.56, 8.796], [4.478, 7.39, 9.408], [1.412, 4.178, 9.42], [-1.42, 4.19, 9.447], [0.021, 11.326, 9.536], [1.658, 8.934, 9.582], [-1.595, 8.926, 9.627], [0.018, 2.074, 9.723], [-3.128, 6.159, 10.215], [3.066, 6.06, 10.27], [-0.014, 6.349, 10.926], [-0.001, 4.111, 11.119], [1.71, 7.559, 11.249], [-1.768, 7.504, 11.34], [0.02, 12.188, 11.596], [-2.351, 10.596, 13.158], [0.048, 9.263, 13.233], [4.122, 7.36, 13.187], [-1.486, 2.466, 13.248], [-1.954, 5.123, 13.345], [2.514, 5.508, 14.336], [-0.263, 6.923, 14.348], [0.784, 1.641, 14.546], [1.268, 10.919, 14.709], [-3.527, 6.267, 15.82], [-1.255, 9.94, 15.967], [-0.144, 4.306, 15.748], [2.214, 8.178, 15.759], [1.604, 10.855, 17.128], [-0.681, 7.158, 16.903], [0.474, 1.645, 17.04], [2.767, 5.354, 16.927], [-1.779, 5.359, 18.241], [0.456, 8.972, 18.254], [1.585, 3.526, 18.237], [3.868, 7.172, 18.236], [-2.375, 8.104, 19.502], [-0.102, 11.777, 19.492], [1.032, 6.261, 19.43], [-1.245, 2.562, 19.44], [-1.729, 5.282, 20.709], [0.553, 8.992, 20.701], [1.467, 3.503, 20.683], [3.886, 7.221, 20.697], [-0.654, 7.19, 21.936], [1.614, 10.847, 21.985], [2.684, 5.358, 21.77], [0.416, 1.666, 22.034], [-1.295, 9.917, 22.924], [-3.448, 6.253, 23.002], [2.118, 8.005, 23.218], [-0.001, 4.554, 23.246]]}, "structure_relaxed_in_r2scan": {"lattice_angstrom": [[4.557, 7.369, 0.0], [-4.557, 7.369, 0.0], [-3.53, 1.134, 38.248]], "species": ["Ga", "Ga", "Ga", "Ga", "Ga", "Ga", "Ga", "Ga", "Ga", "Er", "Er", "O", "Er", "Er", "O", "O", "O", "O", "O", "O", "O", "O", "Er", "Ga", "Ga", "Ga", "Ga", "Ga", "Ga", "O", "O", "O", "O", "O", "O", "O", "O", "O", "Ga", "Ga", "Ga", "Ga", "Ga", "Ga", "O", "O", "O", "O", "O", "O", "O", "O", "O", "Ga", "Ga", "Ga", "Ga", "Ga", "Ga", "O", "O", "O", "O", "O", "O", "O", "O", "O", "Ga", "Ga", "Ga", "Ga", "Ga", "Ga", "O", "O", "O", "O", "O", "O", "O", "O", "O", "Ga", "Ga", "Ga", "Ga", "Ga", "Ga", "O", "O", "O", "O", "O", "O", "O", "O", "O", "Ga", "Ga", "Ga", "Ga", "Ga", "Ga", "O", "O", "O", "O", "O", "O", "O", "O", "O", "Ga", "Ga", "Ga", "Ga", "Ga", "Ga", "O", "O", "O", "O", "O", "O", "O", "O", "O", "Ga", "Ga", "Ga", "Ga", "Ga", "Ga", "Er", "O", "O", "O", "O", "O", "O", "O", "O", "O", "Er", "Er", "Er", "Er", "Ga", "Ga", "Ga", "Ga", "Ga", "Ga", "Ga", "Ga", "Ga", "Er", "Er", "Er", "Er", "Ga", "Ga", "Ga", "Ga", "Ga", "Ga", "Ga", "Ga", "Er", "Er", "Er", "Er", "Ga", "Ga", "Ga", "Ga", "Ga", "Ga", "Ga", "Ga", "Er", "Er", "Er", "Er"], "cartesian_positions_angstrom": [[1.905, 11.462, -14.139], [2.89, 6.191, -13.883], [0.999, 2.285, -13.8], [-1.01, 8.083, -13.797], [-1.297, 5.587, -12.768], [3.355, 8.566, -12.798], [1.494, 4.576, -12.654], [0.826, 9.717, -12.64], [0.152, 12.356, -12.494], [-3.134, 7.4, -11.336], [0.421, 7.227, -11.147], [-0.364, 1.246, -10.98], [-0.314, 3.621, -10.55], [-1.289, 10.454, -10.546], [-1.386, 8.115, -10.104], [-0.268, 5.633, -9.326], [3.011, 5.74, -9.141], [1.447, 3.051, -9.318], [-3.414, 6.6, -9.216], [1.407, 7.745, -9.304], [0.107, 10.903, -9.009], [-1.458, 2.778, -9.013], [3.464, 8.021, -9.044], [-1.629, 6.808, -8.609], [1.328, 6.073, -8.457], [0.079, 12.67, -8.419], [1.524, 2.924, -7.489], [0.03, 10.182, -7.326], [-1.506, 3.071, -7.246], [-1.513, 11.102, -6.816], [0.07, 3.871, -6.835], [-1.56, 6.288, -6.741], [-0.032, 13.461, -6.655], [1.482, 11.232, -6.808], [-3.07, 8.604, -6.733], [0.014, 8.522, -6.679], [1.51, 6.164, -6.604], [3.074, 8.605, -6.728], [-1.541, 7.938, -5.637], [0.01, 0.564, -5.633], [1.536, 7.905, -5.612], [3.048, 5.211, -5.551], [0.03, 5.268, -5.536], [-3.06, 5.291, -5.538], [3.051, 7.005, -4.604], [-0.013, 6.991, -4.585], [-3.052, 7.013, -4.598], [-1.517, 4.586, -4.604], [0.001, 11.965, -4.509], [1.536, 4.602, -4.511], [-1.519, 9.433, -4.407], [-0.003, 2.082, -4.42], [1.524, 9.448, -4.436], [-1.519, 2.919, -3.778], [0.0, 10.288, -3.778], [1.519, 2.919, -3.778], [3.038, 6.838, -2.711], [0.0, 6.838, -2.711], [-3.038, 6.838, -2.711], [-1.519, 7.698, -2.136], [0.0, 0.329, -2.136], [1.519, 7.698, -2.136], [3.038, 5.181, -1.928], [0.0, 5.181, -1.928], [-3.038, 5.181, -1.928], [-1.519, 2.778, -1.917], [0.0, 10.147, -1.917], [1.519, 2.778, -1.917], [-1.519, 4.521, -0.912], [0.0, 11.89, -0.912], [1.519, 4.521, -0.912], [-1.519, 9.18, -0.887], [0.0, 1.811, -0.887], [1.519, 9.18, -0.887], [-1.519, 10.923, 0.118], [0.0, 3.554, 0.118], [1.519, 10.923, 0.118], [3.038, 8.52, 0.129], [0.0, 8.52, 0.129], [-3.038, 8.52, 0.129], [-1.519, 6.003, 0.337], [0.0, 13.372, 0.337], [1.519, 6.003, 0.337], [3.038, 6.863, 0.912], [0.0, 6.863, 0.912], [-3.038, 6.863, 0.912], [-1.519, 10.782, 1.979], [0.0, 3.413, 1.979], [1.519, 10.782, 1.979], [-1.519, 4.273, 2.554], [0.0, 11.642, 2.554], [1.519, 4.273, 2.554], [-1.519, 9.124, 2.762], [0.0, 1.755, 2.762], [1.519, 9.124, 2.762], [3.038, 6.722, 2.774], [0.0, 6.722, 2.774], [-3.038, 6.722, 2.774], [3.038, 8.465, 3.778], [0.0, 8.465, 3.778], [-3.038, 8.465, 3.778], [-1.519, 5.754, 3.804], [0.0, 13.123, 3.804], [1.519, 5.754, 3.804], [-1.528, 7.512, 4.867], [0.002, 0.128, 4.783], [1.534, 7.511, 4.862], [3.047, 5.103, 4.85], [-0.0, 5.084, 4.806], [-3.047, 5.106, 4.852], [-1.543, 2.531, 5.048], [-0.0, 9.947, 5.049], [1.538, 2.532, 5.05], [-1.518, 10.805, 5.641], [-0.003, 3.402, 5.525], [1.515, 10.808, 5.642], [0.015, 14.677, 6.573], [1.544, 7.472, 6.748], [-1.52, 7.478, 6.756], [0.016, 8.305, 7.355], [-0.013, 3.301, 7.356], [3.153, 8.16, 7.437], [-3.131, 8.16, 7.439], [1.588, 10.708, 7.487], [-1.576, 10.688, 7.487], [1.544, 5.834, 7.546], [-1.526, 5.838, 7.553], [-0.007, 13.204, 7.724], [0.009, 4.994, 8.249], [3.02, 9.849, 8.537], [-2.972, 9.799, 8.579], [2.975, 4.922, 8.628], [-2.969, 4.962, 8.633], [0.022, 9.533, 8.868], [4.473, 7.376, 9.449], [1.408, 4.161, 9.425], [-1.411, 4.177, 9.456], [0.025, 11.316, 9.553], [1.674, 8.887, 9.588], [-1.604, 8.883, 9.607], [0.021, 2.058, 9.689], [-3.117, 6.172, 10.182], [3.052, 6.066, 10.241], [0.003, 6.318, 10.846], [0.016, 4.11, 11.14], [1.701, 7.524, 11.287], [-1.73, 7.463, 11.332], [0.002, 12.182, 11.602], [-2.328, 10.575, 13.064], [0.042, 9.282, 13.133], [4.188, 7.362, 13.087], [-1.483, 2.458, 13.18], [-1.99, 5.164, 13.275], [2.434, 5.545, 14.213], [-0.238, 6.924, 14.268], [0.736, 1.73, 14.443], [1.3, 10.886, 14.624], [-3.53, 6.289, 15.76], [-1.259, 9.946, 15.918], [-0.201, 4.307, 15.714], [2.243, 8.192, 15.713], [1.553, 10.888, 17.042], [-0.661, 7.157, 16.834], [0.534, 1.619, 16.954], [2.783, 5.348, 16.827], [-1.831, 5.394, 18.172], [0.486, 8.969, 18.169], [1.51, 3.569, 18.133], [3.838, 7.187, 18.152], [-2.365, 8.123, 19.424], [-0.13, 11.782, 19.418], [1.021, 6.267, 19.37], [-1.243, 2.571, 19.356], [-1.691, 5.262, 20.628], [0.55, 9.005, 20.605], [1.522, 3.494, 20.578], [3.925, 7.216, 20.599], [-0.683, 7.214, 21.839], [1.532, 10.887, 21.911], [2.702, 5.373, 21.717], [0.435, 1.672, 21.931], [-1.295, 9.938, 22.799], [-3.473, 6.257, 22.864], [2.092, 8.007, 23.054], [0.018, 4.579, 23.084]]}}, {"contact_face": "(10-12)", "contact_strains_percent": [5.1, -6.8], "area_angstrom2": 67.2, "formula": "Er19Ga82O90", "electron_barrier_eV": -0.5, "hole_barrier_eV": 4.68, "interface_energy_J_per_m2": -1.15, "rough_electron_barriers_at_the_semiconductors_upper_and_lower_faces_from_the_field_in_its_middle_eV": null, "k_mesh": [4, 4, 1], "largest_force_eV_per_angstrom": 0.103, "relaxation_settled": true, "thickest_mixed_layer_angstrom": 0.8, "contact_atoms": 47, "contact_atoms_over_3.6_angstrom_from_the_semiconductors": 28, "structure_from_the_learned_potential": {"lattice_angstrom": [[4.557, 7.369, 0.0], [-4.557, 7.369, 0.0], [-0.858, -0.782, 36.979]], "species": ["Ga", "Ga", "Ga", "Ga", "Ga", "Ga", "Ga", "Ga", "Er", "Er", "Er", "Er", "O", "O", "O", "O", "O", "O", "O", "O", "Er", "O", "Ga", "Ga", "Ga", "Ga", "Ga", "Ga", "O", "O", "O", "O", "O", "O", "O", "O", "O", "Ga", "Ga", "Ga", "Ga", "Ga", "Ga", "O", "O", "O", "O", "O", "O", "O", "O", "O", "Ga", "Ga", "Ga", "Ga", "Ga", "Ga", "O", "O", "O", "O", "O", "O", "O", "O", "O", "Ga", "Ga", "Ga", "Ga", "Ga", "Ga", "O", "O", "O", "O", "O", "O", "O", "O", "O", "Ga", "Ga", "Ga", "Ga", "Ga", "Ga", "O", "O", "O", "O", "O", "O", "O", "O", "O", "Ga", "Ga", "Ga", "Ga", "Ga", "Ga", "O", "O", "O", "O", "O", "O", "O", "O", "O", "Ga", "Ga", "Ga", "Ga", "Ga", "Ga", "O", "O", "O", "O", "O", "O", "O", "O", "O", "Ga", "Ga", "Ga", "Ga", "Ga", "Ga", "O", "O", "O", "O", "O", "O", "O", "O", "O", "Ga", "Ga", "Ga", "Ga", "Ga", "Ga", "O", "Er", "O", "O", "O", "O", "O", "O", "O", "O", "Er", "Er", "Er", "Er", "Er", "Ga", "Ga", "Ga", "Ga", "Ga", "Ga", "Ga", "Ga", "Er", "Er", "Ga", "Ga", "Ga", "Ga", "Er", "Er", "Ga", "Ga", "Ga", "Ga", "Er", "Er", "Ga", "Ga", "Ga", "Ga", "Er", "Er"], "cartesian_positions_angstrom": [[3.41, 7.499, -15.657], [1.125, 11.235, -15.445], [1.177, 8.717, -15.295], [-1.249, 12.374, -15.204], [-1.248, 7.501, -15.036], [0.978, 3.809, -14.996], [-3.501, 8.706, -14.803], [-1.245, 5.06, -14.681], [1.455, 6.437, -12.97], [-0.347, 9.936, -12.963], [-1.354, 2.443, -12.963], [0.24, 13.73, -12.885], [0.004, 7.769, -12.063], [3.098, 7.551, -12.074], [-3.051, 7.392, -11.643], [-0.08, 11.947, -11.58], [-1.546, 4.311, -11.492], [1.404, 9.73, -11.481], [1.324, 4.873, -11.382], [-0.014, 2.225, -11.256], [-1.312, 6.376, -11.217], [-1.588, 9.756, -11.209], [-1.659, 11.534, -10.492], [-3.059, 8.765, -10.338], [1.486, 11.269, -10.319], [-0.01, 3.862, -10.267], [3.137, 8.508, -10.28], [0.07, 8.816, -10.258], [1.539, 7.887, -9.476], [-1.453, 7.896, -9.42], [-2.951, 5.549, -9.259], [-0.11, 5.563, -9.213], [-1.56, 2.946, -9.273], [0.057, 0.578, -9.266], [3.052, 5.525, -9.186], [1.486, 3.091, -9.247], [0.076, 10.436, -9.238], [1.499, 6.296, -8.532], [0.04, 13.654, -8.507], [-1.542, 6.386, -8.322], [-1.527, 2.883, -7.399], [1.512, 2.912, -7.375], [0.014, 10.288, -7.365], [-0.019, 3.812, -6.896], [1.536, 11.191, -6.877], [-1.517, 11.168, -6.882], [1.495, 6.198, -6.691], [0.024, 13.554, -6.666], [-0.01, 8.584, -6.69], [-3.018, 8.587, -6.68], [3.032, 8.578, -6.674], [-1.526, 6.207, -6.554], [-1.518, 7.962, -5.568], [0.0, 0.572, -5.621], [1.517, 7.939, -5.617], [3.039, 5.241, -5.586], [0.005, 5.222, -5.547], [-3.047, 5.226, -5.528], [3.036, 6.972, -4.609], [0.013, 6.985, -4.595], [-3.051, 6.989, -4.589], [-1.516, 4.582, -4.556], [-0.013, 11.942, -4.58], [1.526, 4.569, -4.597], [-1.518, 9.451, -4.392], [0.001, 2.083, -4.417], [1.517, 9.452, -4.414], [-1.519, 2.919, -3.778], [0.0, 10.288, -3.778], [1.519, 2.919, -3.778], [3.038, 6.838, -2.711], [0.0, 6.838, -2.711], [-3.038, 6.838, -2.711], [-1.519, 7.698, -2.136], [0.0, 0.329, -2.136], [1.519, 7.698, -2.136], [3.038, 5.181, -1.928], [0.0, 5.181, -1.928], [-3.038, 5.181, -1.928], [-1.519, 2.778, -1.917], [0.0, 10.147, -1.917], [1.519, 2.778, -1.917], [-1.519, 4.521, -0.912], [0.0, 11.89, -0.912], [1.519, 4.521, -0.912], [-1.519, 9.18, -0.887], [0.0, 1.811, -0.887], [1.519, 9.18, -0.887], [-1.519, 10.923, 0.118], [0.0, 3.554, 0.118], [1.519, 10.923, 0.118], [3.038, 8.52, 0.129], [0.0, 8.52, 0.129], [-3.038, 8.52, 0.129], [-1.519, 6.003, 0.337], [0.0, 13.372, 0.337], [1.519, 6.003, 0.337], [3.038, 6.863, 0.912], [0.0, 6.863, 0.912], [-3.038, 6.863, 0.912], [-1.519, 10.782, 1.979], [0.0, 3.413, 1.979], [1.519, 10.782, 1.979], [-1.519, 4.273, 2.554], [0.0, 11.642, 2.554], [1.519, 4.273, 2.554], [-1.519, 9.124, 2.762], [0.0, 1.755, 2.762], [1.519, 9.124, 2.762], [3.038, 6.722, 2.774], [0.0, 6.722, 2.774], [-3.038, 6.722, 2.774], [3.038, 8.465, 3.778], [0.0, 8.465, 3.778], [-3.038, 8.465, 3.778], [-1.519, 5.754, 3.804], [0.0, 13.123, 3.804], [1.519, 5.754, 3.804], [-1.5, 7.503, 4.879], [-0.019, 0.15, 4.863], [1.518, 7.497, 4.804], [3.031, 5.118, 4.901], [0.01, 5.118, 4.899], [-3.038, 5.115, 4.844], [-1.527, 2.513, 5.12], [0.012, 9.884, 5.116], [1.51, 2.529, 5.094], [-1.52, 10.78, 5.565], [-0.008, 3.429, 5.599], [1.522, 10.829, 5.594], [1.501, 7.331, 6.581], [0.003, 0.088, 6.694], [-1.491, 7.359, 6.721], [-3.011, 8.188, 7.39], [1.529, 10.73, 7.458], [0.063, 8.135, 7.462], [2.962, 8.105, 7.473], [0.112, 13.171, 7.48], [-0.019, 3.237, 7.487], [-1.518, 10.682, 7.471], [-1.506, 5.714, 7.535], [1.543, 5.795, 7.665], [-1.354, 12.393, 8.29], [2.995, 9.812, 8.468], [-0.014, 9.791, 8.497], [-2.999, 5.156, 8.562], [-0.058, 4.952, 8.558], [-3.106, 9.577, 8.649], [0.062, 11.44, 9.492], [1.629, 7.303, 9.57], [-1.478, 4.021, 9.601], [1.275, 3.886, 9.614], [1.484, 9.378, 9.657], [-0.142, 1.533, 9.707], [-1.515, 9.176, 9.72], [-0.114, 6.289, 9.916], [3.137, 5.92, 9.994], [-3.0, 6.162, 10.295], [-1.593, 11.238, 11.035], [-1.367, 7.389, 11.169], [1.544, 11.372, 11.314], [-0.146, 14.507, 11.298], [-0.066, 3.165, 11.289], [1.953, 8.613, 12.834], [1.641, 6.086, 13.081], [-2.996, 8.84, 13.232], [-0.43, 12.384, 13.353], [-0.356, 9.791, 13.257], [-0.836, 5.04, 13.41], [-2.917, 6.392, 14.05], [-0.678, 2.572, 14.128], [-0.334, 7.529, 15.046], [1.879, 3.865, 15.015], [0.113, 12.794, 15.863], [2.356, 9.055, 15.838], [2.499, 6.639, 15.716], [0.23, 10.347, 15.778], [-4.026, 8.136, 16.648], [-1.743, 4.425, 16.659], [0.888, 5.851, 17.404], [-1.401, 9.544, 17.42], [-1.275, 7.124, 17.801], [0.987, 3.438, 17.808], [1.321, 8.508, 18.688], [-0.972, 12.207, 18.681], [-2.923, 6.291, 19.384], [-0.67, 2.611, 19.406], [4.066, 7.563, 19.495], [1.739, 11.238, 19.617], [-2.287, 9.085, 20.203], [-0.021, 5.395, 20.17]]}, "structure_relaxed_in_r2scan": {"lattice_angstrom": [[4.557, 7.369, 0.0], [-4.557, 7.369, 0.0], [-0.862, -0.807, 36.894]], "species": ["Ga", "Ga", "Ga", "Ga", "Ga", "Ga", "Ga", "Ga", "Er", "Er", "Er", "Er", "O", "O", "O", "O", "O", "O", "O", "O", "Er", "O", "Ga", "Ga", "Ga", "Ga", "Ga", "Ga", "O", "O", "O", "O", "O", "O", "O", "O", "O", "Ga", "Ga", "Ga", "Ga", "Ga", "Ga", "O", "O", "O", "O", "O", "O", "O", "O", "O", "Ga", "Ga", "Ga", "Ga", "Ga", "Ga", "O", "O", "O", "O", "O", "O", "O", "O", "O", "Ga", "Ga", "Ga", "Ga", "Ga", "Ga", "O", "O", "O", "O", "O", "O", "O", "O", "O", "Ga", "Ga", "Ga", "Ga", "Ga", "Ga", "O", "O", "O", "O", "O", "O", "O", "O", "O", "Ga", "Ga", "Ga", "Ga", "Ga", "Ga", "O", "O", "O", "O", "O", "O", "O", "O", "O", "Ga", "Ga", "Ga", "Ga", "Ga", "Ga", "O", "O", "O", "O", "O", "O", "O", "O", "O", "Ga", "Ga", "Ga", "Ga", "Ga", "Ga", "O", "O", "O", "O", "O", "O", "O", "O", "O", "Ga", "Ga", "Ga", "Ga", "Ga", "Ga", "O", "Er", "O", "O", "O", "O", "O", "O", "O", "O", "Er", "Er", "Er", "Er", "Er", "Ga", "Ga", "Ga", "Ga", "Ga", "Ga", "Ga", "Ga", "Er", "Er", "Ga", "Ga", "Ga", "Ga", "Er", "Er", "Ga", "Ga", "Ga", "Ga", "Er", "Er", "Ga", "Ga", "Ga", "Ga", "Er", "Er"], "cartesian_positions_angstrom": [[3.384, 7.508, -15.595], [1.09, 11.294, -15.352], [1.169, 8.733, -15.245], [-1.286, 12.373, -15.143], [-1.252, 7.547, -15.011], [0.95, 3.828, -14.965], [-3.527, 8.712, -14.762], [-1.252, 5.092, -14.611], [1.449, 6.442, -12.976], [-0.315, 9.911, -12.953], [-1.356, 2.47, -12.974], [0.22, 13.711, -12.893], [0.032, 7.756, -11.986], [3.098, 7.523, -12.067], [-3.074, 7.359, -11.636], [-0.052, 11.95, -11.568], [-1.529, 4.323, -11.474], [1.434, 9.727, -11.491], [1.331, 4.895, -11.383], [-0.022, 2.226, -11.28], [-1.335, 6.383, -11.241], [-1.59, 9.764, -11.236], [-1.657, 11.544, -10.541], [-3.06, 8.764, -10.377], [1.487, 11.27, -10.34], [-0.004, 3.87, -10.299], [3.139, 8.505, -10.315], [0.09, 8.787, -10.267], [1.564, 7.9, -9.441], [-1.456, 7.886, -9.441], [-2.954, 5.539, -9.259], [-0.111, 5.564, -9.229], [-1.55, 2.951, -9.28], [0.052, 0.582, -9.271], [3.055, 5.493, -9.178], [1.478, 3.082, -9.265], [0.094, 10.408, -9.248], [1.5, 6.286, -8.554], [0.038, 13.655, -8.528], [-1.543, 6.377, -8.343], [-1.526, 2.887, -7.427], [1.511, 2.912, -7.408], [0.015, 10.29, -7.391], [-0.016, 3.803, -6.888], [1.536, 11.182, -6.867], [-1.518, 11.151, -6.871], [1.5, 6.196, -6.689], [0.019, 13.558, -6.665], [-0.008, 8.601, -6.665], [-3.019, 8.603, -6.66], [3.034, 8.6, -6.647], [-1.525, 6.209, -6.56], [-1.516, 7.967, -5.583], [0.001, 0.577, -5.636], [1.519, 7.942, -5.63], [3.039, 5.242, -5.601], [0.007, 5.224, -5.561], [-3.046, 5.229, -5.543], [3.035, 6.971, -4.602], [0.014, 6.983, -4.588], [-3.05, 6.987, -4.583], [-1.516, 4.582, -4.554], [-0.012, 11.943, -4.576], [1.527, 4.572, -4.589], [-1.518, 9.439, -4.368], [0.002, 2.072, -4.393], [1.517, 9.441, -4.39], [-1.519, 2.919, -3.778], [0.0, 10.288, -3.778], [1.519, 2.919, -3.778], [3.038, 6.838, -2.711], [0.0, 6.838, -2.711], [-3.038, 6.838, -2.711], [-1.519, 7.698, -2.136], [0.0, 0.329, -2.136], [1.519, 7.698, -2.136], [3.038, 5.181, -1.928], [0.0, 5.181, -1.928], [-3.038, 5.181, -1.928], [-1.519, 2.778, -1.917], [0.0, 10.147, -1.917], [1.519, 2.778, -1.917], [-1.519, 4.521, -0.912], [0.0, 11.89, -0.912], [1.519, 4.521, -0.912], [-1.519, 9.18, -0.887], [0.0, 1.811, -0.887], [1.519, 9.18, -0.887], [-1.519, 10.923, 0.118], [0.0, 3.554, 0.118], [1.519, 10.923, 0.118], [3.038, 8.52, 0.129], [0.0, 8.52, 0.129], [-3.038, 8.52, 0.129], [-1.519, 6.003, 0.337], [0.0, 13.372, 0.337], [1.519, 6.003, 0.337], [3.038, 6.863, 0.912], [0.0, 6.863, 0.912], [-3.038, 6.863, 0.912], [-1.519, 10.782, 1.979], [0.0, 3.413, 1.979], [1.519, 10.782, 1.979], [-1.519, 4.273, 2.554], [0.0, 11.642, 2.554], [1.519, 4.273, 2.554], [-1.519, 9.124, 2.762], [0.0, 1.755, 2.762], [1.519, 9.124, 2.762], [3.038, 6.722, 2.774], [0.0, 6.722, 2.774], [-3.038, 6.722, 2.774], [3.038, 8.465, 3.778], [0.0, 8.465, 3.778], [-3.038, 8.465, 3.778], [-1.519, 5.754, 3.804], [0.0, 13.123, 3.804], [1.519, 5.754, 3.804], [-1.509, 7.5, 4.862], [-0.015, 0.147, 4.846], [1.518, 7.494, 4.797], [3.032, 5.104, 4.866], [0.009, 5.103, 4.866], [-3.038, 5.099, 4.809], [-1.522, 2.524, 5.098], [0.009, 9.898, 5.087], [1.509, 2.545, 5.068], [-1.522, 10.78, 5.586], [-0.006, 3.43, 5.626], [1.523, 10.826, 5.603], [1.496, 7.328, 6.596], [0.001, 0.09, 6.699], [-1.5, 7.358, 6.729], [-3.015, 8.215, 7.373], [1.532, 10.733, 7.446], [0.049, 8.147, 7.433], [2.961, 8.103, 7.465], [0.128, 13.167, 7.464], [-0.018, 3.246, 7.5], [-1.513, 10.704, 7.473], [-1.504, 5.712, 7.534], [1.542, 5.803, 7.698], [-1.337, 12.413, 8.302], [2.988, 9.805, 8.478], [-0.028, 9.783, 8.502], [-2.992, 5.147, 8.574], [-0.059, 4.958, 8.604], [-3.13, 9.563, 8.696], [0.06, 11.43, 9.499], [1.632, 7.302, 9.606], [-1.497, 4.02, 9.605], [1.252, 3.877, 9.678], [1.473, 9.358, 9.61], [-0.158, 1.513, 9.692], [-1.518, 9.166, 9.71], [-0.132, 6.342, 9.903], [3.142, 5.93, 9.994], [-3.003, 6.184, 10.283], [-1.593, 11.236, 11.032], [-1.398, 7.399, 11.164], [1.529, 11.39, 11.33], [-0.138, 14.49, 11.306], [-0.124, 3.102, 11.313], [2.006, 8.648, 12.694], [1.646, 6.107, 13.078], [-2.967, 8.866, 13.246], [-0.413, 12.389, 13.329], [-0.341, 9.747, 13.221], [-0.817, 5.015, 13.403], [-2.88, 6.383, 14.03], [-0.655, 2.518, 14.153], [-0.306, 7.514, 15.031], [1.907, 3.883, 15.008], [0.127, 12.796, 15.871], [2.428, 9.093, 15.972], [2.512, 6.657, 15.705], [0.266, 10.336, 15.752], [-3.986, 8.115, 16.654], [-1.736, 4.448, 16.698], [0.909, 5.85, 17.403], [-1.377, 9.552, 17.411], [-1.263, 7.124, 17.772], [0.986, 3.427, 17.778], [1.29, 8.506, 18.654], [-1.001, 12.212, 18.642], [-2.946, 6.289, 19.327], [-0.709, 2.611, 19.338], [4.02, 7.544, 19.46], [1.668, 11.208, 19.592], [-2.306, 9.072, 20.141], [-0.037, 5.376, 20.114]]}}], "notes_on_the_results": {"why_null": "Values of barrier_standard_error_eV, barrier_standard_error_is and rough_electron_barriers_at_the_semiconductors_upper_and_lower_faces_from_the_field_in_its_middle_eV that aren't known to be sound are left out.", "notes": ["in cells 1, 2 and 3 one or more of the contact's atoms have at least four O neighbours, as in their oxide, which the mixed layer's thickness can miss; the barrier is that of this reacted interface", "at electron barriers under 0.31 eV the Fermi level is inside r²SCAN's own conduction band, whose electrons may hold the barrier up", "in 2 of its 3 cells the two crystals have mixed, so the interface isn't abrupt: the barrier there is that of the mixed layer found, and not of the contact's own crystal and face, and the interface energy includes the heat of that reaction, as far as this thin cell and short search let it go", "the search could add or remove atoms at the chemical potentials given, as if from a reservoir, and the interface energy includes what that gained; had the two crystals been their only source, with pure elements left over, the same cells would give −0.16 J/m², or less if those elements reacted in turn", "the valence edge is the highest level on the k-mesh, without spin–orbit coupling, so the gap and the hole barrier may be a little over this method's converged values", "the bulk lattices, and any relaxation that isn't's, with its printed forces, are from older builds, which hold a lanthanide's 4f shell in the core by other PAW files: pslibrary's, with an added f projector"]}, "run_times": ["structure search with the learned potential PET-MAD, 3 runs (185 to 204 atoms): 853 to 1,000 s each on 16 vCPUs (AMD EPYC).", "r²SCAN relaxation, 3 runs (185 to 204 atoms): 260 to 331 s each on 16 vCPUs (Intel Xeon).", "r²SCAN single point of a contact's cell, 3 runs (185 to 204 atoms): 132 to 409 s each on 32 vCPUs (AMD EPYC, Intel Xeon).", "r²SCAN single point of the bulk semiconductor in the DFT code (10 atoms): 6 s on 16 vCPUs (AMD EPYC).", "r²SCAN single points of the bulk references in the DFT code, 5 runs (2 to 10 atoms): 3 to 8 s each on 8 vCPUs (AMD EPYC, Intel Xeon)."]}